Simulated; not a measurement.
{"title": "HBr turning OH into H₂O, on bare anatase TiO₂(001) (after 1 HBr)", "sort": "an anion's removal by an acid", "process": "chemical etching, by neutral molecules or atoms in a vacuum, with no ions, light or solvent", "equation": "*Ti + *OH + HBr(g) → *Ti–Br + H₂O(g)", "notation": "A star marks an atom that is bound to the rest of the solid, a dot a dangling bond, and (g) one molecule or atom in the gas. A cation is written with every halogen that touches it, shared ones included, and without its other anions, so that isn't its valence.", "surface": "bare anatase TiO₂(001). The surface had already been through *Ti + *O + HBr(g) → *Ti–Br + *O–H. Each earlier step gave the lowest such product that a search found, whatever its barrier.", "molecules": ["HBr, hydrogen bromide"], "series": [{"series": "A molecule parts over two of the surface's atoms (the etchant: HBr; the proton's relay: none; the earlier steps: 1 × HBr on one anion; the atoms to which its halves are drawn: a cation and OH)", "what_changes": "the surface and its site", "here": "bare anatase TiO₂(001); Ti and OH"}, {"series": "A molecule parts over two of the surface's atoms (the etchant: HX; the proton's relay: none; the surface: bare anatase TiO₂(001); the earlier steps: 1 × HX on one O; the atoms to which its halves are drawn: Ti and OH)", "what_changes": "the halogen X", "here": "Br"}], "method": {"slab": "The slab was cut from the bulk crystal, with 4 trilayers, of which the lowest 2 are held. Its back is bare and relaxed. For this record DFT relaxed all but the 54 held atoms of the slab's 110 (Ti₃₆HO₇₂Br), in a periodic cell of 11.33 by 11.33 Å at 90° (1.28 nm²) that is 25 Å high.", "dft": "Plane-wave PAW DFT, with a cutoff of 540 eV (around which the plane waves fade out), a 2×2 mesh of k-points shifted from Γ by 0.5 and 0.5 of a step, Gaussian smearing of 0.01 eV and a dipole correction. Each gas is one molecule in a box, at the same cutoff. Structures were converged on r²SCAN+rVV10's own forces, to 0.03 eV/Å unless a doubt says otherwise, by our optimiser, in which a learned potential only chooses the next point. Each energy is then a single point with a search for lower electronic states, magnetic ones included. The values in HSE06-D3(BJ), rev-vdW-DF2, RPBE and ωB97M-V are such single points on r²SCAN+rVV10's structures, and not those methods' own minima or saddles. RPBE has no dispersion term, so can put a state that dispersion binds, as it does a large adsorbed molecule, far too high.", "search": "Paths were searched with the potential PET-MAD (PET-MAD-S 1.6, learned from r²SCAN without spin), with D3(BJ) added. From 2 choices of reacting atoms it relaxed 80 poses with the bonds half made, tried to climb from 13 of them to saddles, and drove the bonds from 10 other starts, and found 5 paths, repeats included. The choices were of these sorts: over two bonded atoms; over two atoms that aren't bonded. 2 of the lowest paths were then tried in DFT. The record gives one that runs downhill from the gas if there is one, and otherwise the lowest, preferring those without side reactions. A lower path, or another reaction altogether, may exist. Any barrier between the gas and the path's start wasn't searched for in DFT. Beside those counts, a second search from 28 new starts, with another learned potential, offered DFT one further path. The lowest product was also sought by a second search, from new starts.", "zero_point_terms": "They are harmonic, from the vibrations of 9 atoms at and around the reacting bonds, with all the others held.", "warnings": "The optimiser's points go through the program's interface for dynamics, which can warn of a trajectory's energy whenever the search jumps to an unrelated structure. A real change of electronic state at a given structure shows against its single point, and is then listed as a doubt."}, "known_errors": ["This sort of step hasn't been checked against measurements. Where 17 saddles from the same search were set against experiments, mostly for small molecules on silicon and metals, r²SCAN+rVV10's energy from the gas was off by 0.38 eV on average (70% of their mean size), and too low in 16.", "In a random 44 steps with a whole barrier, a harder search from another seed moved that by a mean 0.04 eV (3%), and lowered no highest saddle by over 0.05 eV, but in two it found only a barrier 0.3 or 0.5 eV (5 or 48%) higher. Of eight with a partial or stray path, it lowered one by 1.05 eV (75% of those barriers' mean). Of 11 with no barrier, it gave a saddle in one. ", "Energies are electronic ones, extrapolated to no smearing, with no zero-point, thermal or entropy terms and no spin–orbit coupling. They hold for this slab and coverage, and the slab's size wasn't varied for this case.", "A surface that earlier steps prepared may not be in its lowest form. "], "doubts": ["This slab is the plain cut, which leaves out any reconstruction of the real clean face. An adsorbate can open its strained Ti–O–Ti bridges.", "Some of these results are doubtful; see the notes after them."], "reacting_bonds": {"mechanism_searched": "The molecule's Br goes to Ti. Its H goes to OH, which leaves as H₂O.", "site_and_mechanism": "over two bonded atoms", "bonds_to_form": ["Ti91–Br111", "O100–H112"], "bonds_to_break": ["Br111–H112"], "bonds_free_to_break_or_stay": ["O100–Ti91"]}, "outcome": "No saddle was found. At the path's start the gas has already split, but with Br111 on Ti97. The atoms were dragged into the named bonding, with that on Ti91, and fell out of it when they were let go. So as far as it was followed, the step needs only the rise to the products apart. The rest of the way to the gas wasn't calculated.", "values": [{"quantity": "rise with no saddle", "definition": "The energy of the products apart less that of the path's start. r²SCAN+rVV10 found no saddle on the way. The other methods didn't test for one.", "eV": {"r²SCAN+rVV10": 1.1, "HSE06-D3(BJ)": 1.09, "rev-vdW-DF2": 0.97, "RPBE": 0.67, "ωB97M-V": 1.05}, "agreement": "The slab's 4 methods with dispersion span 0.13 eV, or 12% of r²SCAN+rVV10's value.", "zero_point_term_to_add_eV": {"r²SCAN+rVV10": -0.09}}, {"quantity": "reaction energy", "definition": "The energy of the products apart less that of the reactants apart. It's negative where the step releases energy. The surface after was relaxed from this path's end, and may not be in its lowest form.", "eV": {"HSE06-D3(BJ)": -0.32, "rev-vdW-DF2": -0.15, "RPBE": 0.06, "ωB97M-V": -0.21}, "zero_point_term_to_add_eV": {"r²SCAN+rVV10": 0.08}}, {"quantity": "reaction energy to the lowest product found", "definition": "The same equation's energy, to the lowest product of a separate search over sites and conformers, which a learned potential proposed and DFT relaxed. No path to that product was calculated. This case's series take this value. Its route or site: over two atoms that aren't bonded. In it Ti91 is bonded to O101, O82, O73, O88 and Br111; Ti93 is bonded to O102, O75, O84, O90 and Br111; Br111 is bonded to Ti91 and Ti93. The lowest product also has Ti96–Br109 formed, and Ti93–Br109 parted, which its energy includes.", "eV": {"HSE06-D3(BJ)": -0.32, "rev-vdW-DF2": -0.15, "RPBE": 0.07, "ωB97M-V": -0.21}}], "states": {"about": "All of these are r²SCAN+rVV10's, unless a key names another method. An atom's number is its place in the cell, and a bonded neighbour is any atom within about 1.3 times the sum of the covalent radii, which at a saddle can be a mere contact. Energies count from the surface before the step, with any arriving gas far away. Stiff vibrations are the harmonic ones above 1300 cm⁻¹, of the atoms around the reacting bonds alone. A slab's gap and edges are those of the whole thin slab at its k-points, surface states and underside included, so they aren't the material's own. Those points omit Γ, so they can overstate even the slab's gap, and serve only to compare states. Where a molecule has no bound empty level, its LUMO is a state of its box. The dipole is the whole cell's, and is positive where its positive end is on top.", "in_order": [{"state": "the surface before the step", "is": "a minimum", "lengths_Å": {"O100–Ti91": 1.75}, "stiff_vibrations_per_cm": [3365], "bonded_neighbours_Å": {"Ti91": "O100 1.75, O101 1.80, O82 1.95, O88 1.95, O73 2.07", "O100": "H110 0.98, Ti91 1.75"}, "bader_charges_e": {"Ti91": 2.31, "O100": -1.14}, "gap_eV": {"r²SCAN+rVV10": 2.63, "HSE06-D3(BJ)": 3.72}, "band_edges_from_the_vacuum_eV": {"r²SCAN+rVV10": {"highest_filled": -7.41, "lowest_empty": -4.78}, "HSE06-D3(BJ)": {"highest_filled": -8.08, "lowest_empty": -4.36}}, "dipole_e_Å": -0.4}, {"state": "the arriving gas", "is": "a molecule of HBr", "lengths_Å": {"Br111–H112": 1.42}, "stiff_vibrations_per_cm": [2637], "bonded_neighbours_Å": {"Br111": "H112 1.42", "H112": "Br111 1.42"}, "bader_charges_e": {"Br111": -0.13, "H112": 0.13}, "homo_lumo_gap_eV": {"r²SCAN+rVV10": 6.8, "HSE06-D3(BJ)": 7.31}}, {"state": "the path's start", "is": "a minimum", "energy_eV": -1.34, "lengths_Å": {"Ti91–Br111": 4.25, "O100–H112": 1.0, "Br111–H112": 2.23, "O100–Ti91": 2.02}, "stiff_vibrations_per_cm": [1598, 3125, 3167], "bonded_neighbours_Å": {"Ti91": "O101 1.75, O82 1.89, O88 1.92, O73 1.95, O100 2.02", "O100": "H110 1.00, H112 1.00, Ti91 2.02", "Br111": "Ti97 2.50", "H112": "O100 1.00"}, "bader_charges_e": {"Ti91": 2.31, "O100": -1.23, "Br111": -0.59, "H112": 0.62, "sum over the atoms from the gas": 0.03}, "gap_eV": {"r²SCAN+rVV10": 1.92, "HSE06-D3(BJ)": 2.87}, "dipole_e_Å": -0.52, "other_bonds_since_the_reactants": "Ti97–Br111 formed"}, {"state": "the path's end", "is": "no minimum, but the point to which the atoms were dragged", "energy_eV": -0.62, "lengths_Å": {"Ti91–Br111": 3.13, "O100–H112": 0.97, "Br111–H112": 2.57, "O100–Ti91": 2.11}, "other_bonds_since_the_reactants": "Ti97–Br111 formed"}, {"state": "the surface after the step", "is": "a minimum", "lengths_Å": {"Ti91–Br111": 4.59}, "bonded_neighbours_Å": {"Ti91": "O101 1.79, O73 1.87, O88 1.91, O82 1.92, Br109 2.67", "Br111": "Ti97 2.41"}, "bader_charges_e": {"Ti91": 2.26, "Br111": -0.55}, "gap_eV": {"r²SCAN+rVV10": 1.71, "HSE06-D3(BJ)": 2.65}, "band_edges_from_the_vacuum_eV": {"r²SCAN+rVV10": {"highest_filled": -6.7, "lowest_empty": -4.98}, "HSE06-D3(BJ)": {"highest_filled": -7.21, "lowest_empty": -4.56}}, "dipole_e_Å": -0.53, "other_bonds_since_the_reactants": "Ti91–Br109 and Ti97–Br111 formed"}, {"state": "the leaving gas", "is": "a molecule of H₂O", "lengths_Å": {"O100–H112": 0.96}, "stiff_vibrations_per_cm": [1641, 3810, 3911], "bonded_neighbours_Å": {"O100": "H112 0.96, H110 0.96", "H112": "O100 0.96"}, "bader_charges_e": {"O100": -1.13, "H112": 0.57}, "homo_lumo_gap_eV": {"r²SCAN+rVV10": 7.22, "HSE06-D3(BJ)": 7.97}}]}, "structures": {"about": "Positions in Å of the reacting groups and the atoms that hold them, with the vacuum along +z. The minima and saddles are r²SCAN+rVV10's. The slab is periodic in its plane, so two bonded atoms may be printed a cell apart.", "the path's start": "O73 11.32 2.01 11.68; O82 13.13 1.87 13.32; O88 9.48 1.83 13.28; Ti91 11.31 2.31 13.60; Ti97 7.58 1.64 13.83; O100 11.12 1.57 15.47; O101 11.27 3.98 14.13; Br109 11.41 -1.42 15.98; H110 11.31 0.61 15.67; Br111 8.03 1.97 16.27; H112 10.20 1.73 15.82", "the surface after the step": "O73 11.31 1.98 11.71; O82 13.18 1.93 13.28; O88 9.44 1.88 13.29; Ti91 11.30 2.20 13.57; Ti97 7.55 1.63 13.89; O101 11.29 3.90 14.12; Br109 11.31 0.00 15.08; Br111 7.60 1.96 16.28"}, "notes_on_the_results": {"doubts": ["The path's start is a minimum at -1.34 eV in r²SCAN+rVV10, in which Br111–H112 parted already. No saddle was located for that, and the path covers only the way on from there.", "One of the potential's lowest adsorbed complexes reacted as DFT relaxed it, by this step or another, so there may be a way with no barrier."]}, "run_times": ["search for the lowest product with the learned potential PET-MAD and D3(BJ), 2 runs (110 to 112 atoms): 467 to 514 s each on 16 vCPUs (AMD EPYC, Intel Xeon).", "r²SCAN+rVV10 relaxation, with the learned potential PET-MAD choosing the steps, 10 runs (108 to 112 atoms): 78 to 674 s each on 16 vCPUs (AMD EPYC, Intel Xeon).", "r²SCAN+rVV10 single point, with a search for lower electronic states, 12 runs (108 to 112 atoms): 189 to 692 s each on 16 vCPUs (AMD EPYC, AMD EPYC 9755, Intel Xeon).", "r²SCAN+rVV10 relaxation of a molecule in the DFT code, with the learned potential PET-MAD choosing the steps, 2 runs (2 to 3 atoms): 13 to 18 s each on 8 vCPUs (AMD EPYC).", "r²SCAN+rVV10 single point of a molecule in the DFT code, with a search for lower electronic states, 2 runs (2 to 3 atoms): 14 to 16 s each on 8 vCPUs (AMD EPYC).", "relaxations with the learned potential PET-MAD and D3(BJ), 2 runs (109 to 110 atoms): 206 to 444 s each on 8 vCPUs (AMD EPYC).", "search for the step's paths with the learned potential PET-MAD and D3(BJ) (112 atoms): 3,244 s on 16 vCPUs (AMD EPYC).", "starts for a second search with the learned potential PET-MAD and D3(BJ) (112 atoms): 574 s on 8 vCPUs (AMD EPYC).", "searches for saddles and their ends with a learned potential, and not DFT (112 atoms): 32 s on one shared H100.", "single points on a second search's paths with the learned potential PET-MAD and D3(BJ) (112 atoms): 163 s on 4 vCPUs (AMD EPYC).", "r²SCAN+rVV10 search for saddles and their ends in the DFT code, with the learned potential PET-MAD choosing the steps (112 atoms): 2,058 s on 16 vCPUs (Intel Xeon).", "first guesses at the step's saddles with the learned potential PET-MAD and D3(BJ) (112 atoms): 564 s on 16 vCPUs (AMD EPYC).", "relaxations with a learned potential, and not DFT (109 atoms): 29 s on one shared H100.", "checks of the proposed structures with the learned potential PET-MAD and D3(BJ) (112 atoms): 73 s on 8 vCPUs (AMD EPYC).", "rev-vdW-DF2 single point, with a search for lower electronic states, 2 runs (109 to 110 atoms): 110 to 355 s each on 16 vCPUs (AMD EPYC, Intel Xeon).", "RPBE single point, with a search for lower electronic states, 2 runs (109 to 110 atoms): 123 to 376 s each on 16 vCPUs (Intel Xeon).", "HSE06-D3(BJ) single point, with a search for lower electronic states, 2 runs (109 to 110 atoms): 31 to 36 s each on one H100.", "ωB97M-V single point, with a search for lower electronic states, 2 runs (109 to 110 atoms): 71 to 88 s each on one H100.", "rev-vdW-DF2 single point of a molecule in the DFT code, with a search for lower electronic states, 2 runs (2 to 3 atoms): 11 to 12 s each on 8 vCPUs (AMD EPYC).", "RPBE single point of a molecule in the DFT code, with a search for lower electronic states, 2 runs (2 to 3 atoms): 6 to 15 s each on 8 vCPUs (AMD EPYC, Intel Xeon).", "HSE06-D3(BJ) single point of a molecule in the DFT code, with a search for lower electronic states, 2 runs (2 to 3 atoms): 13 s each on 8 vCPUs (AMD EPYC).", "ωB97M-V single point of a molecule in the DFT code, with a search for lower electronic states, 2 runs (2 to 3 atoms): 33 to 78 s each on 8 vCPUs (AMD EPYC, Intel Xeon).", "rev-vdW-DF2 single points on 2 structures in the DFT code, with a search for lower electronic states (112 atoms): 198 s on 16 vCPUs (AMD EPYC).", "RPBE single points on 2 structures in the DFT code, with a search for lower electronic states (112 atoms): 331 s on 16 vCPUs (Intel Xeon).", "HSE06-D3(BJ) single points on 2 structures in the DFT code, with a search for lower electronic states (112 atoms): 63 s on one H100.", "ωB97M-V single points on 2 structures in the DFT code, with a search for lower electronic states (112 atoms): 165 s on one H100.", "r²SCAN+rVV10 force constants by finite differences in the DFT code, 3 runs (109 to 112 atoms): 1,089 to 1,649 s each on 16 vCPUs (AMD EPYC, Intel Xeon).", "r²SCAN+rVV10 force constants by finite differences in the DFT code, 2 runs (2 to 3 atoms): 20 to 40 s each on 8 vCPUs (AMD EPYC)."]}